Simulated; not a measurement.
{"formula": "Ag3Sb", "space_group": "Pmm2", "property": "Seebeck coefficient against doping and temperature", "of": {"carriers": "holes"}, "method": {"name": "Boltzmann equation at a constant relaxation time, on r²SCAN's bands with spin–orbit coupling", "program": "The DFT code and BoltzTraP2 26.3.1", "known_error": "In our tests on six undoped semimetals at 300 K, it had the wrong sign in four, and missed the measured coefficients by 9 to 177 μV/K. In later tests with the DFT code on ScAs and WSi₂, whose bands overlap by over 1 eV, it had the right signs, and missed their small coefficients by up to 7 μV/K. Our only test on a doped crystal whose bands overlap by over 0.1 eV in r²SCAN was Cu₃SbSe₄, which is really a semiconductor, and there it missed measured coefficients by up to 340 μV/K."}, "notes": ["Each mass is that of one parabolic band with as many holes and the same conductivity or Seebeck coefficient. Those are of the holes alone, and count the undoped crystal's own among them.", "The values without an axis are for grains of all orientations side by side.", "While one sign of carrier conducts, the coefficient depends on how the relaxation time changes with energy, and not on its length. The second set of values has scattering in proportion to the density of states, which in doped crystals missed measurements by more, nearly always falling short, and sometimes had the wrong sign. Among undoped semimetals it had the measured sign in CoSi, NbP, NbAs, TaAs and ScAs, but on r²SCAN's bands not in Fe₂VAl.", "Doping only moves the Fermi level in the static crystal's bands, which is crude at 10²¹ per cm³. Phonon drag and polarons are left out, and whether the crystal can be so doped or so heated isn't calculated.", "The remaining notes are on the crystal's structure and ground state.", "A real form can lie above another if it is made at high pressure or temperature. DFT can also misrank two forms, as r²SCAN puts rutile above anatase, and hcp Co above bcc."], "caution": "Some of these results are doubtful; see the notes after them.", "values": {"seebeck_coefficient_microvolt_per_K": null}, "structure": {"cell": {"a": 3.261, "b": 4.681, "c": 5.165}, "sites": [["Ag", "1a", 0, 0, 0], ["Ag", "1b", 0, 0.5, 0.329], ["Ag", "1c", 0.5, 0, 0.4712], ["Sb", "1d", 0.5, 0.5, 0.82]], "relaxed_in": "r²SCAN", "starting_structure": "a calculated one from the Materials Project"}, "ground_state": {"method": "r²SCAN", "program": "dft", "energy_above_hull_meV_per_atom": 115, "magnetic_order": "none"}, "notes_on_the_results": {"notes": ["The interpolation misses further points by about 17 meV, which is more than our check allows. So the figures are only a guide, and aren't counted as this crystal's values.", "The undoped crystal's own electrons and holes change the coefficient by 10 μV/K or more up to 10²¹ per cm³ at 300 K, up to 10²¹ at 600 K and up to 10²¹ at 900 K, and the second set's often at heavier doping and lower temperature too. Those values hang on the overlap, and on giving electrons and holes the same relaxation time. r²SCAN can close a real gap.", "The bands have an overlap of 2.40 eV, against an overlap of 2.27 eV without spin–orbit coupling. A narrow gap or an overlap can change much with the method, and these results with it.", "Within 0.3 eV of their top, the valence bands have maxima at a point near k = (0.11, 0.11, 0.38) (8 valleys, in one spin–orbit branch), at a point near k = (0.14, 0.1, 0.43) (4 valleys, in one spin–orbit branch, 0.01 eV lower), at a point near k = (0.5, 0, 0.08) (2 valleys, 0.03 eV lower), at a point near k = (0.11, 0.11, 0.38) (8 valleys, in one spin–orbit branch, 0.03 eV lower) and further off at other points. Here k is in the reciprocal axes of the conventional cell. Valleys with a barrier of under 15 meV between them count as one. Where the coupling parts the spins, a valley that is named for a point may lie beside it.", "BoltzTraP2 interpolated the bands from 633 k-points that symmetry leaves distinct, and misses further points in and around the overlap by about 17 meV.", "If the real crystal has a gap, even HSE06 may leave it too narrow or closed, since the structure was relaxed without one, which can move the bonds that set it.", "The undoped values hang on the overlap, and the coefficient above all on the assumption that electrons and holes have the same relaxation time. At 600 and 900 K the two sets disagree even in its sign, so the bands alone don't settle it.", "The highest power factor is sought among the dopings of 10¹⁷ to 10²¹ per cm³ that give the coefficient the carriers' own sign, and leave the Fermi level within 0.5 eV of the overlap. At 600 and 900 K it is still rising at one of those limits. At 300, 600 and 900 K its coefficient is under 100 μV/K in size, so the carriers' own conduction of heat would leave a poor thermoelectric.", "The remaining notes are on the crystal's structure and ground state.", "Another structure of this formula, a measured one (COD 1510041) in space group Pmmn, lies 70 meV per atom below the crystal."]}, "run_times": {"this_property": ["r²SCAN+SOC single point with band energies, 4 runs (4 atoms, 648 k-points): from 12 s (bands at 96 k-points) to 37 s (bands at 299 k-points) on 16 vCPUs, summing to 88 s.", "BoltzTraP2, band interpolation and Boltzmann transport (4 atoms, 12 bands, 633 irreducible k-points): 46 s on 4 vCPUs (AMD EPYC).", "BoltzTraP2, band interpolation and search for valleys (4 atoms, 12 bands, 633 irreducible k-points): 36 s on 4 vCPUs (AMD EPYC).", "Together these used 29 vCPU-minutes."]}}